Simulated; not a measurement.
{"material": "BaSnO₃/KNb₀.₂₅Sb₀.₇₅O₃ on SrHfO₃(001)", "family": "junctions of perovskite oxides", "design": {"substrate": "SrHfO3", "face": "001", "first": "BaSnO3", "second": "KNb0.25Sb0.75O3"}, "junction": "BaSnO₃/KNb₀.₂₅Sb₀.₇₅O₃ on SrHfO₃(001)", "structure": "perovskite", "substrate": "SrHfO₃", "face": "(001)", "method": {"program": "dft", "version": "0.2.0 for most permittivities and relaxations of superlattices", "settings": "PAW at 520 eV. Each layer is relaxed in r²SCAN as a strained bulk crystal. Its band edges are those of a dielectric-dependent hybrid, which is PBE0 with its share of exact exchange set once to the inverse of the layer's electronic permittivity in r²SCAN. r²SCAN adds the shifts from a finer k-mesh and from spin–orbit coupling. The potentials at the atoms of an r²SCAN superlattice line up the two layers, whose middles are held while the interfaces relax, and the barriers are the mean of its two interfaces'."}, "check_against_measurements": {"summary": "The barrier for holes was compared with five measured junctions (Schafranek et al., 2011; Treske et al., 2015; Baniecki et al., 2017; Kim et al., 2019; Hoffmann et al., 2026), which are too few for a verdict. Two of the five are photoemission values that their authors think 0.3 and 0.4 eV too small, and two more junctions were left out since laboratories disagree. Its mean error was 0.58 eV in a value, more than the measured values' mean size of 0.34 eV, and 0.43 eV in a change between two junctions, which beats predicting no change (0.73 eV) only through one of the five. Two barriers calculated as 1.1 eV were measured as 0.16 and 0.30 eV, and one calculated as −0.54 eV as 0.15 eV. HSE06, which hadn't been chosen beforehand, did better on the same five, with 0.37 eV in a value and 0.16 eV in a change. The barrier for electrons did worse than predicting no change, with a mean error of 1.2 eV on six junctions, whose values were derived from valence offsets and gaps, or from tunnelling fits that their authors call underestimates (Kim et al., 2017 and 2019; Cho et al., 2021). Alloys and the gaps are unchecked.", "properties": {"barrier for holes": {"bar": "missed, with too few cases, an error in a change of 0.43 eV, against a bar of 0.35 and 0.73 for predicting no change, and an error in a value of 0.58 eV, against a bar of 0.17", "least_change_taken_as_resolved": "0.75 eV"}}, "failed": {"barrier for electrons": "an error in a change of 0.83 eV, against a bar of 0.13 and 0.27 for predicting no change"}}, "warnings": "An alloy is one small ordered cell, the interfaces are undoped, and the atoms don't vibrate. Whether a layer could be grown, or would relax its strain, separate or take another structure, is untested. Each bulk layer keeps a centre of inversion, so a ferroelectric is calculated unpolarised. The superlattice's free planes can polarise. In five junctions with a titanate, barring their moves in the plane changed the r²SCAN line-up by up to 0.05 eV. Relaxed in the DFT code's r²SCAN, eleven alloys' lattice constants lay from 0.1% below to 0.8% above the interpolated ones, so an alloy's strains can be out by that much. Two B cations in equal amounts are in rock-salt order, whose gap may be far from a random alloy's. The layers share an AO plane at one interface and a BO₂ plane at the other, and the barriers are the mean of the two. Those planes leave no charge even where the cations' valences differ, so any electron gas is left out.", "definitions": "The barrier for electrons is the second layer's conduction edge less the first's, and that for holes is the first's valence edge less the second's. Of the four methods, the last is the result, and the only one that the check against measurements speaks of. The substrate only sets the lattice in the plane. Strain is positive under tension, against a lattice that in an alloy is interpolated linearly between calculated ones.", "barriers_from_the_first_layer_into_the_second_eV": {"r²SCAN": {"electrons": -0.429, "holes": -0.271}, "HSE06": {"electrons": -0.456, "holes": -0.263}, "dielectric-dependent hybrid": {"electrons": -0.48, "holes": -0.376}, "that hybrid with spin–orbit coupling": {"electrons": -0.479, "holes": -0.375}}, "calculated_alignment": "straddling (type I)", "layers": [{"material": "BaSnO₃", "is_an_ordered_model_of_an_alloy": false, "strains_along_the_cell_vectors_in_the_plane_percent": [-1.06, -1.06], "principal_strains_in_the_plane_percent": [-1.06, -1.06], "strain_along_the_growth_percent": 0.69, "mean_bonds_A": {"Sn–O": 2.056}, "mean_B_O_B_angles_degrees": {"in the plane": 179.9, "across the plane": 179.9}, "electronic_permittivity_r2scan": 4.29, "share_of_exact_exchange": 0.233, "orbitals_of_the_edges_r2scan": {"valence": {"O 2p": 1.0}, "conduction": {"O 2s": 0.267, "Sn 5s": 0.682, "Ba 5s": 0.007, "Ba 6s": 0.044}}, "gap_eV": {"r²SCAN": 1.745, "HSE06": 2.706, "dielectric-dependent hybrid": 3.254, "that hybrid with spin–orbit coupling": 3.259}, "structure_before_relaxing_A": {"symbols": ["O", "O", "O", "O", "O", "O", "O", "O", "O", "O", "O", "O", "Sn", "Sn", "Sn", "Sn", "Ba", "Ba", "Ba", "Ba"], "cell": [[5.78, 0.0, 0.0], [0.0, 5.78, 0.0], [0.0, 0.0, 8.315061]], "positions": [[1.3005, 1.5895, -0.207872], [4.1905, 1.3005, 0.207872], [1.5895, 4.4795, -0.207872], [4.4795, 4.1905, 0.207872], [0.289006, 0.0, 2.078765], [2.600994, 2.89, 2.078765], [1.3005, 1.5895, 4.365403], [4.1905, 1.3005, 3.949658], [1.5895, 4.4795, 4.365403], [4.4795, 4.1905, 3.949658], [-0.289006, 0.0, 6.236295], [3.179006, 2.89, 6.236295], [0.0, 0.0, 0.0], [2.89, 2.89, 0.0], [0.0, 0.0, 4.15753], [2.89, 2.89, 4.15753], [2.89, 0.0, 2.078765], [0.0, 2.89, 2.078765], [2.89, 0.0, 6.236295], [0.0, 2.89, 6.236295]]}, "structure_after_relaxing_A": {"symbols": ["O", "O", "O", "O", "O", "O", "O", "O", "O", "O", "O", "O", "Sn", "Sn", "Sn", "Sn", "Ba", "Ba", "Ba", "Ba"], "cell": [[5.78, 0.0, 0.0], [0.0, 5.78, 0.0], [0.0, 0.0, 8.319366]], "positions": [[1.445065, 1.444938, 8.318442], [4.335065, 1.445062, 0.000925], [1.444935, 4.334938, 8.318442], [4.334935, 4.335062, 0.000925], [0.001171, -1.9e-05, 2.079842], [2.888829, 2.889981, 2.079842], [1.445065, 1.444938, 4.160608], [4.335065, 1.445062, 4.158759], [1.444935, 4.334938, 4.160608], [4.334935, 4.335062, 4.158759], [5.778829, 1.9e-05, 6.239525], [2.891171, 2.890019, 6.239525], [0.0, -0.0, 0.0], [2.89, 2.89, 0.0], [0.0, -0.0, 4.159683], [2.89, 2.89, 4.159683], [2.890042, -4.4e-05, 2.079842], [-4.2e-05, 2.889956, 2.079842], [2.889958, 4.4e-05, 6.239525], [4.2e-05, 2.890044, 6.239525]]}}, {"material": "KNb₀.₂₅Sb₀.₇₅O₃", "is_an_ordered_model_of_an_alloy": true, "strains_along_the_cell_vectors_in_the_plane_percent": [2.88, 2.88], "principal_strains_in_the_plane_percent": [2.88, 2.88], "strain_along_the_growth_percent": -1.05, "mean_bonds_A": {"Nb–O": 2.017, "Sb–O": 2.018}, "mean_B_O_B_angles_degrees": {"in the plane": 180.0, "across the plane": 180.0}, "electronic_permittivity_r2scan": 4.62, "share_of_exact_exchange": 0.216, "orbitals_of_the_edges_r2scan": {"valence": {"O 2p": 1.0}, "conduction": {"O 2s": 0.175, "O 2p": 0.296, "Nb 5s": 0.026, "Nb 4d": 0.007, "Sb 5s": 0.475, "K 4s": 0.014}}, "gap_eV": {"r²SCAN": 1.045, "HSE06": 1.987, "dielectric-dependent hybrid": 2.398, "that hybrid with spin–orbit coupling": 2.405}, "structure_before_relaxing_A": {"symbols": ["O", "O", "O", "O", "O", "O", "O", "O", "O", "O", "O", "O", "Nb", "Sb", "Sb", "Sb", "K", "K", "K", "K"], "cell": [[5.78, 0.0, 0.0], [0.0, 5.78, 0.0], [0.0, 0.0, 7.810633]], "positions": [[1.3005, 1.5895, -0.195267], [4.1905, 1.3005, 0.195267], [1.5895, 4.4795, -0.195267], [4.4795, 4.1905, 0.195267], [0.288998, 0.0, 1.952658], [2.601002, 2.89, 1.952658], [1.3005, 1.5895, 4.100584], [4.1905, 1.3005, 3.710049], [1.5895, 4.4795, 4.100584], [4.4795, 4.1905, 3.710049], [-0.288998, 0.0, 5.857975], [3.178998, 2.89, 5.857975], [0.0, 0.0, 0.0], [2.89, 2.89, 0.0], [0.0, 0.0, 3.905317], [2.89, 2.89, 3.905317], [2.89, 0.0, 1.952658], [0.0, 2.89, 1.952658], [2.89, 0.0, 5.857975], [0.0, 2.89, 5.857975]]}, "structure_after_relaxing_A": {"symbols": ["O", "O", "O", "O", "O", "O", "O", "O", "O", "O", "O", "O", "Nb", "Sb", "Sb", "Sb", "K", "K", "K", "K"], "cell": [[5.78, 0.0, 0.0], [0.0, 5.78, 0.0], [1.7e-05, 3.3e-05, 7.861256]], "positions": [[1.44345, 1.443447, 7.861175], [4.336559, 1.443412, 4e-05], [1.443459, 4.336621, 7.861216], [4.336567, 4.336586, 8e-05], [7.4e-05, 1.5e-05, 1.968732], [2.889878, 2.890014, 1.969122], [1.445773, 1.445764, 3.930735], [4.334286, 1.4458, 3.930562], [1.445732, 4.334233, 3.930694], [4.334245, 4.334269, 3.93052], [5.779943, 1.8e-05, 5.892524], [2.89014, 2.890019, 5.892134], [0.0, 0.0, 0.0], [2.89, 2.89, 0.0], [9e-06, 1.7e-05, 3.930628], [2.890009, 2.890017, 3.930628], [2.889996, 1.9e-05, 1.97331], [8e-06, 2.889966, 1.97324], [2.890022, 1.4e-05, 5.887945], [9e-06, 2.890068, 5.888015]]}}], "superlattice": {"thicknesses_A": {"BaSnO₃": 22.9, "KNb₀.₂₅Sb₀.₇₅O₃": 25.5}, "atoms_held": [1, 3, 6, 8, 11, 14, 17, 20, 23, 26, 29, 31, 34, 36, 39, 42, 45, 48, 51, 53, 56, 59, 63, 66, 70, 73, 76, 79, 82, 85, 89, 92, 95, 98, 102, 105, 108, 111, 115, 118], "structure_before_relaxing_A": {"symbols": ["O", "O", "O", "O", "O", "O", "O", "O", "O", "O", "O", "O", "O", "O", "O", "O", "O", "O", "O", "O", "O", "O", "O", "O", "O", "O", "O", "O", "O", "O", "O", "O", "O", "Sn", "Sn", "Sn", "Sn", "Sn", "Sn", "Sn", "Sn", "Sn", "Sn", "Sn", "Ba", "Ba", "Ba", "Ba", "Ba", "Ba", "Ba", "Ba", "Ba", "Ba", "Ba", "O", "O", "O", "O", "O", "O", "O", "O", "O", "O", "O", "O", "O", "O", "O", "O", "O", "O", "O", "O", "O", "O", "O", "O", "O", "O", "O", "O", "O", "O", "O", "O", "O", "O", "O", "O", "O", "O", "O", "Nb", "Nb", "Nb", "Sb", "Sb", "Sb", "Sb", "Sb", "Sb", "Sb", "Sb", "Sb", "Sb", "K", "K", "K", "K", "K", "K", "K", "K", "K", "K", "K", "K", "K"], "cell": [[5.78, 0.0, 0.0], [0.0, 5.78, 0.0], [5.5e-05, 0.000107, 48.427339]], "positions": [[1.44512, 1.445045, 48.426414], [1.445065, 1.444938, 8.318442], [1.445065, 1.444938, 16.637808], [4.335065, 1.445062, 8.320291], [4.335065, 1.445062, 16.639657], [1.44499, 4.335045, 48.426414], [1.444935, 4.334938, 8.318442], [1.444935, 4.334938, 16.637808], [4.334935, 4.335062, 8.320291], [4.334935, 4.335062, 16.639657], [0.001171, 5.779981, 2.079842], [0.001171, 5.779981, 10.399208], [0.001171, 5.779981, 18.718574], [2.888829, 2.889981, 2.079842], [2.888829, 2.889981, 10.399208], [2.888829, 2.889981, 18.718574], [1.445065, 1.444938, 4.160608], [1.445065, 1.444938, 12.479974], [1.445065, 1.444938, 20.79934], [4.335065, 1.445062, 4.158759], [4.335065, 1.445062, 12.478125], [4.335065, 1.445062, 20.797491], [1.444935, 4.334938, 4.160608], [1.444935, 4.334938, 12.479974], [1.444935, 4.334938, 20.79934], [4.334935, 4.335062, 4.158759], [4.334935, 4.335062, 12.478125], [4.334935, 4.335062, 20.797491], [5.778829, 1.9e-05, 6.239525], [5.778829, 5.780019, 14.558891], [2.891171, 2.890019, 6.239525], [2.891171, 2.890019, 14.558891], [2.891171, 2.890019, 22.878257], [0.0, 0.0, -0.0], [5.78, 5.78, 8.319366], [5.78, 5.78, 16.638732], [2.89, 2.89, 8.319366], [2.89, 2.89, 16.638732], [5.78, 5.78, 4.159683], [5.78, 5.78, 12.479049], [5.78, 5.78, 20.798415], [2.89, 2.89, 4.159683], [2.89, 2.89, 12.479049], [2.89, 2.89, 20.798415], [2.890042, 5.779956, 2.079842], [2.890042, 5.779956, 10.399208], [2.890042, 5.779956, 18.718574], [5.779958, 2.889956, 2.079842], [5.779958, 2.889956, 10.399208], [5.779958, 2.889956, 18.718574], [2.889958, 4.4e-05, 6.239525], [2.889958, 4.4e-05, 14.558891], [4.2e-05, 2.890044, 6.239525], [4.2e-05, 2.890044, 14.558891], [4.2e-05, 2.890044, 22.878257], [1.443437, 1.443422, 24.84349], [1.443454, 1.443455, 32.704746], [1.443471, 1.443488, 40.566002], [4.336563, 1.44342, 24.843611], [4.33658, 1.443453, 32.704867], [4.336597, 1.443486, 40.566123], [4.336559, 1.443412, 4e-05], [1.443446, 4.336596, 24.843531], [1.443463, 4.336629, 32.704787], [1.44348, 4.336662, 40.566043], [4.336571, 4.336594, 24.843651], [4.336588, 4.336627, 32.704907], [4.336605, 4.33666, 40.566163], [4.336567, 4.336586, 8e-05], [7.8e-05, 5.780023, 26.812303], [9.5e-05, 5.780056, 34.673559], [0.000112, 5.780089, 42.534815], [2.889882, 2.890022, 26.812693], [2.889899, 2.890055, 34.673949], [2.889916, 2.890088, 42.535205], [1.445777, 1.445772, 28.774306], [1.445794, 1.445805, 36.635562], [1.445811, 1.445838, 44.496818], [4.33429, 1.445808, 28.774133], [4.334307, 1.445841, 36.635389], [4.334324, 1.445874, 44.496645], [1.445736, 4.334241, 28.774265], [1.445753, 4.334274, 36.635521], [1.44577, 4.334307, 44.496777], [4.334249, 4.334277, 28.774091], [4.334266, 4.33431, 36.635347], [4.334283, 4.334343, 44.496603], [5.77993, 5.779993, 22.874839], [5.779947, 5.780026, 30.736095], [5.779964, 5.780059, 38.597351], [5.779981, 5.780092, 46.458607], [2.890144, 2.890027, 30.735705], [2.890161, 2.89006, 38.596961], [2.890178, 2.890093, 46.458217], [5.780004, 5.780008, 24.843571], [5.780021, 5.780041, 32.704827], [5.780038, 5.780074, 40.566083], [2.890004, 2.890008, 24.843571], [2.890021, 2.890041, 32.704827], [2.890038, 2.890074, 40.566083], [2.89, 2.89, 0.0], [5.780013, 5.780025, 28.774199], [5.78003, 5.780058, 36.635455], [5.780047, 5.780091, 44.496711], [2.890013, 2.890025, 28.774199], [2.89003, 2.890058, 36.635455], [2.890047, 2.890091, 44.496711], [2.89, 5.780027, 26.816881], [2.890017, 5.78006, 34.678137], [2.890034, 5.780093, 42.539393], [5.780012, 2.889974, 26.816811], [5.780029, 2.890007, 34.678067], [5.780046, 2.89004, 42.539323], [2.890009, 5.779989, 22.87026], [2.890026, 5.780022, 30.731516], [2.890043, 5.780055, 38.592772], [2.89006, 5.780088, 46.454028], [5.780013, 2.890076, 30.731586], [5.78003, 2.890109, 38.592842], [5.780047, 2.890142, 46.454098]]}, "structure_after_relaxing_A": {"symbols": ["O", "O", "O", "O", "O", "O", "O", "O", "O", "O", "O", "O", "O", "O", "O", "O", "O", "O", "O", "O", "O", "O", "O", "O", "O", "O", "O", "O", "O", "O", "O", "O", "O", "Sn", "Sn", "Sn", "Sn", "Sn", "Sn", "Sn", "Sn", "Sn", "Sn", "Sn", "Ba", "Ba", "Ba", "Ba", "Ba", "Ba", "Ba", "Ba", "Ba", "Ba", "Ba", "O", "O", "O", "O", "O", "O", "O", "O", "O", "O", "O", "O", "O", "O", "O", "O", "O", "O", "O", "O", "O", "O", "O", "O", "O", "O", "O", "O", "O", "O", "O", "O", "O", "O", "O", "O", "O", "O", "O", "Nb", "Nb", "Nb", "Sb", "Sb", "Sb", "Sb", "Sb", "Sb", "Sb", "Sb", "Sb", "Sb", "K", "K", "K", "K", "K", "K", "K", "K", "K", "K", "K", "K", "K"], "cell": [[5.78, 0.0, 0.0], [0.0, 5.78, 0.0], [5.5e-05, 0.000107, 48.427339]], "positions": [[1.480348, 1.480426, 48.551208], [1.445065, 1.444938, 8.318442], [1.445788, 1.444055, 16.630525], [4.335065, 1.445062, 8.320291], [4.334164, 1.444169, 16.631794], [1.480218, 4.299664, 48.551208], [1.444935, 4.334938, 8.318442], [1.445658, 4.335821, 16.630525], [4.334935, 4.335062, 8.320291], [4.334034, 4.335955, 16.631794], [0.000476, 5.779981, 2.070951], [0.001171, 5.779981, 10.399208], [0.000209, 5.779981, 18.710214], [2.889286, 2.889981, 2.052804], [2.888829, 2.889981, 10.399208], [2.889301, 2.889981, 18.712155], [1.44676, 1.44675, 4.163508], [1.445065, 1.444938, 12.479974], [1.425607, 1.463988, 20.78144], [4.333184, 1.446894, 4.162331], [4.335065, 1.445062, 12.478125], [4.353837, 1.464092, 20.781309], [1.44663, 4.333126, 4.163508], [1.444935, 4.334938, 12.479974], [1.425477, 4.315887, 20.78144], [4.333054, 4.33323, 4.162331], [4.334935, 4.335062, 12.478125], [4.353707, 4.316032, 20.781309], [5.779046, 1.9e-05, 6.234833], [5.778829, 5.780019, 14.558891], [2.890929, 2.890019, 6.239905], [2.891171, 2.890019, 14.558891], [2.889124, 2.890019, 22.898874], [-0.000126, 0.0, 0.00659], [5.78, 5.78, 8.319366], [5.77981, 5.78, 16.635947], [2.89, 2.89, 8.319366], [2.890007, 2.89, 16.637431], [5.779852, 5.78, 4.157093], [5.78, 5.78, 12.479049], [5.779871, 5.78, 20.780373], [2.889944, 2.89, 4.165554], [2.89, 2.89, 12.479049], [2.889867, 2.89, 20.786787], [2.889867, 5.779956, 2.084084], [2.890042, 5.779956, 10.399208], [2.889901, 5.779956, 18.733991], [5.779878, 2.889956, 2.084045], [5.779958, 2.889956, 10.399208], [5.78009, 2.889956, 18.706617], [2.889929, 4.4e-05, 6.244614], [2.889958, 4.4e-05, 14.558891], [-1.5e-05, 2.890044, 6.244658], [4.2e-05, 2.890044, 14.558891], [-0.000368, 2.890044, 22.774857], [1.429102, 1.456628, 24.834844], [1.443454, 1.443455, 32.704746], [1.443058, 1.443057, 40.564251], [4.349696, 1.456471, 24.833907], [4.33658, 1.443453, 32.704867], [4.33704, 1.443116, 40.56437], [4.299521, 1.480346, 0.124584], [1.429111, 4.32339, 24.834886], [1.443463, 4.336629, 32.704787], [1.443067, 4.337093, 40.564292], [4.349704, 4.323543, 24.833947], [4.336588, 4.336627, 32.704907], [4.337048, 4.33703, 40.56441], [4.299529, 4.299652, 0.124624], [-0.000954, 5.780023, 26.822538], [9.5e-05, 5.780056, 34.673559], [0.000192, 5.780089, 42.53793], [2.890505, 2.890022, 26.807927], [2.889899, 2.890055, 34.673949], [2.889796, 2.890088, 42.531587], [1.448865, 1.447939, 28.772451], [1.445794, 1.445805, 36.635562], [1.449333, 1.44937, 44.49032], [4.331214, 1.447954, 28.773396], [4.334307, 1.445841, 36.635389], [4.330739, 1.449425, 44.489876], [1.448824, 4.332074, 28.77241], [1.445753, 4.334274, 36.635521], [1.449292, 4.330775, 44.490279], [4.331173, 4.332131, 28.773354], [4.334266, 4.33431, 36.635347], [4.330698, 4.330792, 44.489834], [5.779954, 5.779993, 22.907554], [5.78038, 5.780026, 30.73164], [5.779964, 5.780059, 38.597351], [5.779518, 5.780092, 46.436667], [2.889674, 2.890027, 30.737649], [2.890161, 2.89006, 38.596961], [2.890484, 2.890093, 46.470945], [5.780175, 5.780008, 24.835374], [5.780021, 5.780041, 32.704827], [5.780189, 5.780074, 40.570827], [2.890138, 2.890008, 24.847132], [2.890021, 2.890041, 32.704827], [2.89016, 2.890074, 40.56817], [2.889829, 2.89, 0.015774], [5.779867, 5.780025, 28.776133], [5.78003, 5.780058, 36.635455], [5.779957, 5.780091, 44.504894], [2.88988, 2.890025, 28.779279], [2.89003, 2.890058, 36.635455], [2.889985, 2.890091, 44.49651], [2.890052, 5.780027, 26.824724], [2.890017, 5.78006, 34.678137], [2.89004, 5.780093, 42.54079], [5.779986, 2.889974, 26.845742], [5.780029, 2.890007, 34.678067], [5.780017, 2.89004, 42.540778], [2.889745, 5.779989, 22.784503], [2.88997, 5.780022, 30.736167], [2.890043, 5.780055, 38.592772], [2.889998, 5.780088, 46.449038], [5.779902, 2.890076, 30.737104], [5.78003, 2.890109, 38.592842], [5.77996, 2.890142, 46.448987]]}}, "run_times": ["r²SCAN relaxation of a strained layer in the DFT code, 4 runs (20 atoms): 43 to 60 s each on 16 vCPUs (AMD EPYC, Intel Xeon).", "r²SCAN bands and permittivity of a strained layer in the DFT code, 2 runs (20 atoms): 161 to 163 s each on 16 vCPUs (Intel Xeon).", "r²SCAN, HSE06, dielectric-dependent hybrid and spin–orbit levels of a strained layer in the DFT code, 2 runs (20 atoms): 144 to 178 s each on 16 vCPUs (AMD EPYC, Intel Xeon).", "r²SCAN relaxation of the superlattice (120 atoms): 330 s on 16 vCPUs (Intel Xeon)."]}